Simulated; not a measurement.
{"property": "hyperfine couplings of a paramagnetic defect, as ESR and ENDOR would see them", "host": "cubic BN", "formula": "BN", "defect": "C on a site of N next to Mg on a site of B", "symbol": "C_N–Mg_B", "charge": 1, "spin_S": "1/2", "method": "Every coupling is calculated by DFT, and not measured, in the plane-wave PAW program VASP 6.6.1 (a patched build), with the tensors as in Szász, Hornos, Marsman and Gali (Phys. Rev. B 88, 075202). Each is under its method's name: the screened hybrid HSE06; DD-PBE0, an unscreened hybrid with a share of 1/ε∞ = 0.224 of exact exchange (with ε∞ from r²SCAN in our DFT code); the meta-GGA r²SCAN; or the GGA PBEsol. With less exact exchange a trapped carrier tends to spread further. The cell has 216 sites, on r²SCAN's lattice from our DFT code, with the Γ point alone, a cutoff of 405 eV and the PAW files B, C, Mg_pv and N. The starting structure and the spin came from an earlier search over sites, shapes and spins, in r²SCAN and HSE06 in our DFT code. HSE06 relaxed it at that spin, aiming at forces under 0.05 eV/Å. Each method was then made self-consistent at that one structure and spin, from HSE06's orbitals. The contact term includes VASP's perturbative term for the core's polarisation at B, C and N, which VASP finds with a GGA's potential in every method. It leaves out the frozen core's polarisation at Mg. The calculation is scalar-relativistic, with no spin–orbit coupling, and so has no g shift and no orbital term. It has no vibrations either. Nuclear spins, moments and abundances are from EasySpin's table, after Stone (IAEA INDC(NDS)-0658 and 0650).", "lab_check": "For nuclei other than transition-metal guests' own, the method passed its check against 73 measured couplings of 45 centres: HSE06's median error in a coupling's size was 7%, with 65 within 30%. DD-PBE0's was 7%, r²SCAN's 10% and PBEsol's 19%. HSE06's median error in 16 measured quadrupole couplings' sizes was 8%, and 58 of 71 centres had the point group of their source's model. Signs weren't checked, and many of the measured values were read from abstracts or from others' tables. Another 8 measured centres have no finished calculation.", "known_error": "In tests in HSE06 on a few centres, the largest coupling of the atom with the most spin changed by up to 7% in a cell twice as large (5 centres, in SiC, AlN, Si₃N₄ and HfO₂), by up to 3% with a higher cutoff and finer grids (9 centres), and by under 1% when relaxed further (10). In the first two of those tests, weaker couplings changed by up to 11% and 6%. All of those were at the Γ point. For five more centres in smaller cells of InGaZnO₄, In₂O₃ and ZnO, three of them at a mean-value point, the higher cutoff and finer grids changed none by over 4%. In narrower gaps the spin reaches further, and the errors are larger: for Se⁺ in Si, in PBEsol, 512 sites on a mesh changed the nearest Si's coupling by about 20%, and a weaker one by over a factor of two. Each PAW file was tested on a few small radicals or free ions, against all-electron X2C in PySCF in the same functional, with the coupling's operator by our own code. Each isotope below has VASP's error in a for the worst test with s-like spin, and for the worst with pure p or d spin, whose a comes from polarisation alone, where there was such a test. Those errors are percentages of the all-electron HSE06 value, and a positive one lies on the side away from zero. With p or d spin, much of r²SCAN's and PBEsol's difference from HSE06 in a is this error in the core's treatment, so b and the atoms' spins compare the functionals more fairly. The field gradients weren't tested in that way. Quadrupole couplings of B, Zn, Ga, Ge and In may be somewhat off. Searching 61 defects again, with three times the random moves, found a lower state at 7 of their 183 stable charges (4%).", "definitions": "Couplings are for H = S·A·I, with the state's whole spin S, and include the sign of the isotope's magnetic moment. The isotropic part a is the contact term. The axial part b is half of the dipolar principal value of largest size, so an axial tensor has a + 2b along its axis and a − b across it. At g = 2, 28.0 MHz splits a line by 1 mT. Vzz is the electric field gradient's principal value of largest size, and η is |Vxx − Vyy|/|Vzz|. In the methods other than HSE06, b and Vzz are from the principal values whose axes lie nearest to HSE06's. An atom's spin is the net spin, in electrons, of all the space that is nearer to it than to any other atom, so a vacancy's is shared among its neighbours. The parts by angular momentum are those within its PAW sphere, which misses much of a diffuse orbital and can take in some of a neighbour's. Places are in Å from the defect's middle. They and the axes are in the Cartesian frame of the primitive cell below. A small v is a vacancy.", "notes": ["In HSE06 13% of the net spin lies on the half of the cell's atoms that are furthest from the defect and from its main spins, so its couplings probably depend on the cell's size."], "structure_in_HSE06": {"in_words": "One C lies 0.64 Å from a 4-fold site of N, with 3 B at 1.52 to 1.61 Å, 1 N at 1.56 Å and 1 Mg at 1.92 Å. One Mg lies on a 4-fold site of B, with 3 N at 1.86 to 1.93 Å, 1 C at 1.92 Å and 1 B at 2.39 Å. Those two atoms are 1.92 Å apart. Of the host's other atoms, these have drawn apart: N–B from 1.56 to 2.26 Å.", "atoms_as_element_x_y_z_spin": ["C -0.58 0.49 -0.59 0.02", "Mg 0.58 -0.49 0.59 0.02", "B -1.09 -0.86 -1.08 0.00", "N -1.69 0.45 -1.69 0.00", "B 0.72 1.23 -1.17 0.00", "B -1.17 1.22 0.72 0.00", "N 1.77 0.37 1.74 0.06", "N -0.29 -1.68 1.74 0.05", "N 1.78 -1.70 -0.31 0.38"]}, "spin_on_all_atoms_by_element": {"HSE06": {"B": -0.01, "C": 0.02, "Mg": 0.02, "N": 0.98}, "DD-PBE0": {"B": -0.01, "C": 0.02, "Mg": 0.02, "N": 0.97}, "r²SCAN": {"B": -0.01, "C": 0.02, "Mg": 0.01, "N": 0.98}, "PBEsol": {"B": 0.05, "C": 0.02, "Mg": 0.02, "N": 0.91}}, "isotopes": {"²⁵Mg": {"I": "5/2", "γ/2π_MHz/T": -2.608, "Q_barn": 0.199, "natural_abundance_percent": 10.0, "tests_on_radicals": {"with s-like spin": {"all_electron_a_in_HSE06_MHz": -177, "VASP's_error_percent": {"HSE06": 0, "r²SCAN": -6, "PBEsol": 0}}, "VASP's_error_in_b_in_HSE06_percent": 1}}, "¹³C": {"I": "1/2", "γ/2π_MHz/T": 10.708, "natural_abundance_percent": 1.07, "tests_on_radicals": {"with s-like spin": {"all_electron_a_in_HSE06_MHz": 288, "VASP's_error_percent": {"HSE06": 1, "r²SCAN": 9, "PBEsol": 5}}, "with pure p spin": {"all_electron_a_in_HSE06_MHz": 83.2, "VASP's_error_percent": {"HSE06": 5, "r²SCAN": 40, "PBEsol": 19}}, "VASP's_error_in_b_in_HSE06_percent": 3}}, "¹⁴N": {"I": "1", "γ/2π_MHz/T": 3.078, "Q_barn": 0.02044, "natural_abundance_percent": 99.632, "tests_on_radicals": {"with s-like spin": {"all_electron_a_in_HSE06_MHz": 127, "VASP's_error_percent": {"HSE06": 2, "r²SCAN": 13, "PBEsol": 5}}, "with pure p spin": {"all_electron_a_in_HSE06_MHz": 26.2, "VASP's_error_percent": {"HSE06": 6, "r²SCAN": 67, "PBEsol": 22}}, "VASP's_error_in_b_in_HSE06_percent": 3}}, "¹¹B": {"I": "3/2", "γ/2π_MHz/T": 13.663, "Q_barn": 0.04059, "natural_abundance_percent": 80.1, "tests_on_radicals": {"with s-like spin": {"all_electron_a_in_HSE06_MHz": 375, "VASP's_error_percent": {"HSE06": 1, "r²SCAN": 2, "PBEsol": 4}}, "with pure p spin": {"all_electron_a_in_HSE06_MHz": -22.0, "VASP's_error_percent": {"HSE06": 99, "r²SCAN": -81, "PBEsol": 5}}, "VASP's_error_in_b_in_HSE06_percent": 2}}}, "about_the_shells": "No symmetry was imposed on the runs. The approximate point group has those of the crystal's operations that keep the nearby atoms within 0.07 Å (0.2 Å in a flexible network, if its bonds match), and the main spins and their couplings within 15%, in HSE06 or on a mesh if one was run. Spins and tensors are averaged over it, since the supercell and its k-point often have less symmetry than the defect. Where they split like nuclei by more than that, the group found is too low. A shell is the nuclei of one element that lie about as far from the defect's middle and whose principal values match within about 5% of the largest, by symmetry or by chance. Its values are their mean, and its place, neighbours and axis are those of one of them. Only the defect's own atoms, those with the most spin and the most strongly coupled are given, and none that lies nearly as close to the defect's image in the next cell. The values are for one frozen structure, whose spin can be gathered on fewer atoms than ESR finds. A real centre that hops or tunnels between like distortions shows their average, and one on another of the host's sites may differ.", "approximate_point_group": "C1", "shells": [{"nucleus": "²⁵Mg", "count": 1, "role": "the defect's own", "place_Å": "0.58 -0.49 0.59", "from_the_nearest_atom_with_the_most_spin_Å": 1.93, "neighbours": "3 N at 1.86 to 1.93 Å and 1 C at 1.92 Å", "spin_on_each_atom": {"HSE06": 0.018, "DD-PBE0": 0.018, "r²SCAN": 0.015, "PBEsol": 0.017}, "spin_in_its_sphere_in_HSE06": {"s": -0.004, "p": 0.009, "d": 0.01}, "isotropic_a_MHz": {"HSE06": 11.0, "DD-PBE0": 10.5, "r²SCAN": 5.74, "PBEsol": 3.69}, "axial_b_MHz": {"HSE06": -2.26, "DD-PBE0": -2.21, "r²SCAN": -1.62, "PBEsol": -1.51}, "principal_values_in_HSE06_MHz": [13.4, 13.1, 6.43], "axis_of_b_in_HSE06": "-0.47 0.51 0.72", "quadrupole_coupling_eQVzz/h_MHz": {"HSE06": 14.5, "DD-PBE0": 14.1, "r²SCAN": 11.8, "PBEsol": 10.4}, "η_in_HSE06": 0.8}, {"nucleus": "¹³C", "count": 1, "role": "the defect's own", "place_Å": "-0.58 0.49 -0.59", "from_the_nearest_atom_with_the_most_spin_Å": 3.23, "neighbours": "3 B at 1.52 to 1.61 Å, 1 N at 1.56 Å and 1 Mg at 1.92 Å", "spin_on_each_atom": {"HSE06": 0.017, "DD-PBE0": 0.018, "r²SCAN": 0.022, "PBEsol": 0.021}, "spin_in_its_sphere_in_HSE06": {"p": 0.013}, "isotropic_a_MHz": {"HSE06": -0.45, "DD-PBE0": -0.46, "r²SCAN": 2.48, "PBEsol": 0.59}, "core's_part_of_a_in_HSE06_MHz": -2.86, "axial_b_MHz": {"HSE06": 2.52, "DD-PBE0": 2.55, "r²SCAN": 3.05, "PBEsol": 2.82}, "principal_values_in_HSE06_MHz": [4.58, -3.21, -2.73], "axis_of_b_in_HSE06": "0.66 -0.57 -0.49"}, {"nucleus": "¹⁴N", "count": 1, "role": "the one with the most spin in HSE06", "place_Å": "1.78 -1.70 -0.31", "neighbours": "3 B at 1.52 to 1.53 Å and 1 Mg at 1.93 Å", "spin_on_each_atom": {"HSE06": 0.382, "DD-PBE0": 0.369, "r²SCAN": 0.271, "PBEsol": 0.228}, "spin_in_its_sphere_in_HSE06": {"s": 0.011, "p": 0.287}, "isotropic_a_MHz": {"HSE06": 16.0, "DD-PBE0": 14.8, "r²SCAN": 16.6, "PBEsol": 5.94}, "core's_part_of_a_in_HSE06_MHz": -21.7, "axial_b_MHz": {"HSE06": 21.7, "DD-PBE0": 21.0, "r²SCAN": 15.4, "PBEsol": 12.7}, "principal_values_in_HSE06_MHz": [59.3, -5.68, -5.68], "axis_of_b_in_HSE06": "-0.56 0.55 0.62", "quadrupole_coupling_eQVzz/h_MHz": {"HSE06": 0.87, "DD-PBE0": 0.74, "r²SCAN": -0.55, "PBEsol": -0.79}, "η_in_HSE06": 0.27}, {"nucleus": "¹¹B", "count": 2, "place_Å": "0.75 -2.52 -1.09", "from_the_nearest_atom_with_the_most_spin_Å": 1.53, "neighbours": "4 N at 1.53 to 1.56 Å", "spin_on_each_atom": {"HSE06": -0.003, "DD-PBE0": -0.003, "r²SCAN": -0.003, "PBEsol": 0.002}, "spin_in_its_sphere_in_HSE06": {"s": -0.003, "p": -0.005}, "isotropic_a_MHz": {"HSE06": -15.8, "DD-PBE0": -15.1, "r²SCAN": -13.6, "PBEsol": -7.3}, "core's_part_of_a_in_HSE06_MHz": 0.65, "axial_b_MHz": {"HSE06": 1.76, "DD-PBE0": 1.71, "r²SCAN": 1.2, "PBEsol": 1.03}, "principal_values_in_HSE06_MHz": [-18.5, -16.6, -12.3], "axis_of_b_in_HSE06": "0.51 0.61 0.61", "quadrupole_coupling_eQVzz/h_MHz": {"HSE06": -0.3, "DD-PBE0": -0.3, "r²SCAN": -0.33, "PBEsol": -0.32}, "η_in_HSE06": 0.86}, {"nucleus": "¹¹B", "count": 1, "place_Å": "2.56 -2.48 0.74", "from_the_nearest_atom_with_the_most_spin_Å": 1.52, "neighbours": "4 N at 1.52 to 1.58 Å", "spin_on_each_atom": {"HSE06": -0.006, "DD-PBE0": -0.006, "r²SCAN": -0.005, "PBEsol": 0.0}, "spin_in_its_sphere_in_HSE06": {"s": -0.003, "p": -0.008}, "isotropic_a_MHz": {"HSE06": -15.9, "DD-PBE0": -15.2, "r²SCAN": -13.8, "PBEsol": -7.45}, "core's_part_of_a_in_HSE06_MHz": 1.17, "axial_b_MHz": {"HSE06": 1.31, "DD-PBE0": 1.25, "r²SCAN": 0.82, "PBEsol": 0.69}, "principal_values_in_HSE06_MHz": [-18.2, -16.2, -13.3], "axis_of_b_in_HSE06": "0.58 -0.58 0.57", "quadrupole_coupling_eQVzz/h_MHz": {"HSE06": 0.37, "DD-PBE0": 0.37, "r²SCAN": 0.37, "PBEsol": 0.34}, "η_in_HSE06": 0.34}, {"nucleus": "¹⁴N", "count": 1, "place_Å": "3.47 -1.56 -2.00", "from_the_nearest_atom_with_the_most_spin_Å": 2.39, "neighbours": "4 B at 1.55 to 1.57 Å", "spin_on_each_atom": {"HSE06": 0.061, "DD-PBE0": 0.06, "r²SCAN": 0.051, "PBEsol": 0.045}, "spin_in_its_sphere_in_HSE06": {"s": 0.003, "p": 0.05}, "isotropic_a_MHz": {"HSE06": 4.84, "DD-PBE0": 4.63, "r²SCAN": 5.2, "PBEsol": 2.81}, "core's_part_of_a_in_HSE06_MHz": -3.83, "axial_b_MHz": {"HSE06": 3.94, "DD-PBE0": 3.87, "r²SCAN": 3.31, "PBEsol": 2.84}, "principal_values_in_HSE06_MHz": [12.7, 0.94, 0.88], "axis_of_b_in_HSE06": "-0.65 0.35 0.67", "quadrupole_coupling_eQVzz/h_MHz": {"HSE06": 0.49, "DD-PBE0": 0.47, "r²SCAN": 0.33, "PBEsol": 0.27}, "η_in_HSE06": 0.03}, {"nucleus": "¹⁴N", "count": 1, "place_Å": "3.47 -3.38 -0.18", "from_the_nearest_atom_with_the_most_spin_Å": 2.39, "neighbours": "4 B at 1.55 to 1.58 Å", "spin_on_each_atom": {"HSE06": 0.058, "DD-PBE0": 0.057, "r²SCAN": 0.049, "PBEsol": 0.043}, "spin_in_its_sphere_in_HSE06": {"s": 0.002, "p": 0.047}, "isotropic_a_MHz": {"HSE06": 4.39, "DD-PBE0": 4.2, "r²SCAN": 4.71, "PBEsol": 2.47}, "core's_part_of_a_in_HSE06_MHz": -3.63, "axial_b_MHz": {"HSE06": 3.72, "DD-PBE0": 3.66, "r²SCAN": 3.11, "PBEsol": 2.67}, "principal_values_in_HSE06_MHz": [11.8, 0.72, 0.63], "axis_of_b_in_HSE06": "-0.64 0.65 0.41", "quadrupole_coupling_eQVzz/h_MHz": {"HSE06": 0.47, "DD-PBE0": 0.46, "r²SCAN": 0.34, "PBEsol": 0.3}, "η_in_HSE06": 0.35}, {"nucleus": "¹⁴N", "count": 1, "place_Å": "1.77 0.37 1.74", "from_the_nearest_atom_with_the_most_spin_Å": 2.91, "neighbours": "3 B at 1.50 to 1.52 Å and 1 Mg at 1.86 Å", "spin_on_each_atom": {"HSE06": 0.063, "DD-PBE0": 0.063, "r²SCAN": 0.057, "PBEsol": 0.052}, "spin_in_its_sphere_in_HSE06": {"s": 0.002, "p": 0.049}, "isotropic_a_MHz": {"HSE06": 2.51, "DD-PBE0": 2.32, "r²SCAN": 2.93, "PBEsol": 1.02}, "core's_part_of_a_in_HSE06_MHz": -3.71, "axial_b_MHz": {"HSE06": 3.83, "DD-PBE0": 3.83, "r²SCAN": 3.4, "PBEsol": 3.03}, "principal_values_in_HSE06_MHz": [10.2, -1.33, -1.31], "axis_of_b_in_HSE06": "0.23 0.65 0.72", "quadrupole_coupling_eQVzz/h_MHz": {"HSE06": -2.52, "DD-PBE0": -2.53, "r²SCAN": -2.69, "PBEsol": -2.54}, "η_in_HSE06": 0.13}], "agreement_between_methods": {"about": "Each is against HSE06. The overlap is 1 − Σ|s − s′|/Σ(|s| + |s′|) over all atoms, and is 1 where their spins are the same. The counts and the mean are over the shells above that have a principal value of 5 MHz or more in HSE06, and the mean is of the changes' sizes, in the principal value whose axis lies nearest to that of HSE06's largest. DD-PBE0 has nearly HSE06's share of exact exchange in this host, so their agreement is little test.", "DD-PBE0": {"overlap_of_the_atoms'_spins": 0.99, "shells_with_the_same_sign_of_a": "7 of 7", "same_strongest_shell": true, "mean_change_in_the_largest_principal_value_percent": 3}, "r²SCAN": {"overlap_of_the_atoms'_spins": 0.86, "shells_with_the_same_sign_of_a": "7 of 7", "same_strongest_shell": true, "mean_change_in_the_largest_principal_value_percent": 16}, "PBEsol": {"overlap_of_the_atoms'_spins": 0.8, "shells_with_the_same_sign_of_a": "7 of 7", "same_strongest_shell": true, "mean_change_in_the_largest_principal_value_percent": 44}}, "host_crystal": {"space_group": "F-43m", "primitive_cell_Å": ["1.8049 -1.8049 0.0000", "-1.8049 0.0000 -1.8049", "1.8049 1.8049 0.0000"], "supercell_matrix": [[-3, 0, 3], [-3, 0, -3], [-3, -6, -3]], "nearest_image_Å": 10.8}, "run_times": ["a rough start in PBEsol or PBEsol+U, an HSE06 relaxation, and the couplings in HSE06 and then in the three other methods, in VASP (216 atoms): 2,896 s on 16 vCPUs (AMD EPYC)."]}